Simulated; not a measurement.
{"formula": "Y3S2", "space_group": "R-3m", "property": "electric field gradients and quadrupole couplings", "method": {"name": "r²SCAN", "program": "dft", "known_error": "In our tests on 74 crystals, none a known magnet or with a U, 83 quadrupole couplings lay typically 10% from the measured ones, but small ones can be far off, and in four salts with nearly degenerate d orbitals Fe's Mössbauer splittings were mostly 1.6 to 3 times too large."}, "notes": ["The gradients are for atoms at rest. Vzz is the tensor's principal value of largest size. A coupling is the size of eQVzz/h, for the isotope's tabulated quadrupole moment Q (Stone, IAEA, INDC(NDS)-0833, 2021). A site's number counts its element's sites in the structure's order.", "The gradients are those of the magnetic state, whose order, uneven filling of the orbitals or slight distortion can give a site a gradient or an asymmetry that the structure's symmetry forbids. Where it makes a site's atoms differ, the largest is given. An NQR line leaves out the hyperfine field of that order, which would split it.", "The remaining notes are on the crystal's structure and ground state.", "r²SCAN can give a metal moments that are too large, or that the real one lacks, and can choose the wrong order."], "caution": "Some of these results are doubtful; see the notes after them.", "structure": {"cell": {"a": 3.83, "c": 28.496}, "sites": [["Y", "3a", 0, 0, 0], ["Y", "6c", 0, 0, 0.2172], ["S", "6c", 0, 0, 0.3906]], "relaxed_in": "r²SCAN", "starting_structure": "a calculated one from the Alexandria database"}, "values": {"sites": {"Y1": {"Vzz_1e21_V_per_m2": -0.64, "asymmetry": 0.0}, "Y2": {"Vzz_1e21_V_per_m2": -1.66, "asymmetry": 0.0}, "S": {"Vzz_1e21_V_per_m2": 0.19, "asymmetry": 0.0, "Vzz_axis": "along c", "isotope": "33S", "quadrupole_coupling_size_MHz": 0.326, "highest_NQR_line_MHz": 0.163}}}, "ground_state": {"method": "r²SCAN", "program": "dft", "energy_above_hull_meV_per_atom": 0, "magnetic_order": "ferromagnetic", "kind_of_order_is_decided_in_this_method": false}, "notes_on_the_results": {"notes": ["By Löwdin's projections, S's p orbital along the axis of Vzz holds 1.56 electrons, and the two across it 1.58 each on average. These counts move charge from anions to cations, so they compare only between sites with like neighbours, and to about 0.03 electron. In our tests an imbalance of under 0.2 electron followed the gradient poorly.", "At Y1 and Y2, a coarser mesh of k-points may change the gradient by up to a quarter, or by 0.04 × 10²¹ V/m² where it is small."]}, "run_times": {"this_property": ["r²SCAN single point with electric field gradients, 2 runs (5 atoms, spin-polarised): 23 s (2,000 k-points) and 34 s (3,969 k-points) on 16 vCPUs (AMD EPYC).", "r²SCAN single point (5 atoms, 784 k-points, spin-polarised): 40 s on 4 vCPUs (AMD EPYC).", "Together these used 18 vCPU-minutes."]}}